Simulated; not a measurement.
{"formula": "LuVO4", "space_group": "I4_1/a", "property": "effective masses", "method": {"name": "r²SCAN without spin–orbit coupling or phonons, as the bare bands' conductivity masses, averaged over each edge's carriers at 300 K", "program": "The DFT code and BoltzTraP2 26.3.1"}, "notes": ["A carrier's mass is the harmonic mean over directions.", "The distance to the next band is the least at one k-point, among the states within 0.1 eV of the edge.", "r²SCAN puts lutetium's filled 4f level too high, so it may form the valence top here or mix into it, where a real crystal's doesn't.", "The remaining notes are on the crystal's structure and ground state.", "A real form can lie above another if it is made at high pressure or temperature. DFT can also misrank two forms, as r²SCAN puts rutile above anatase, and hcp Co above bcc.", "In our tests on thirteen oxides of pentavalent V, the gap in r²SCAN was from 13% narrower than the measured one to 30% wider, and more often wider."], "caution": "Some of these results are doubtful; see the notes after them.", "values": {"electron_mass_mₑ": 2.5, "electron_masses_by_direction_mₑ": {"in the ab plane": 1.9, "along c": 6.3}, "electron_density_of_states_mass_mₑ": 2.7, "effective_density_of_conduction_states_at_300_K_per_cm3": 1.1e+20, "conduction_bottom_at": "Γ", "distance_to_the_next_conduction_band_eV": 0.14, "hole_mass_mₑ": 3.2, "hole_masses_by_direction_mₑ": {"in the ab plane": 2.3, "along c": 12}, "hole_density_of_states_mass_mₑ": 5.9, "effective_density_of_valence_states_at_300_K_per_cm3": 3.6e+20, "valence_top_at": "Γ", "distance_to_the_next_valence_band_eV": 0.0}, "structure": {"origin_choice": 2, "cell": {"a": 4.97, "c": 10.991}, "sites": [["Lu", "4a", 0, 0.25, 0.125], ["V", "4b", 0, 0.25, 0.625], ["O", "16f", 0.1502, 0.006, 0.2938]], "relaxed_in": "r²SCAN", "starting_structure": "a calculated one from the Materials Project"}, "ground_state": {"method": "r²SCAN", "program": "dft", "energy_above_hull_meV_per_atom": 21, "magnetic_order": "none"}, "notes_on_the_results": {"notes": ["Two bands meet at the valence top.", "The remaining notes are on the crystal's structure and ground state.", "The crystal's relaxation began in space group C2/c with 12 atoms in the primitive cell, and ended within 0.03 Å of the higher symmetry of space group I4_1/a.", "The crystal lies 21 meV per atom above another structure of this formula, a measured one (COD 9013518) in space group I4_1/amd."], "on_the_method": {"known_error": "We have no test on bands as narrow as its holes', whose masses depend strongly on the functional, and whose real carriers often hop as small polarons, while in our tests the electrons' masses of 12 semiconductors were 8% off HSE06's."}}, "run_times": {"this_property": ["r²SCAN single point with band energies (12 atoms, 75 k-points, bands at 67 k-points): 7 s on 4 vCPUs (AMD EPYC).", "r²SCAN single point with band energies, 4 runs (12 atoms, 75 k-points): from 5 s (bands at 195 k-points) to 13 s (bands at 320 k-points) on 16 vCPUs (AMD EPYC), summing to 32 s.", "BoltzTraP2, band interpolation and Boltzmann transport (12 atoms, 6 bands, 513 irreducible k-points): 9 s on 4 vCPUs (AMD EPYC).", "Together these used 9.6 vCPU-minutes."]}}